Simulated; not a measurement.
{"title": "Solution and diffusion of F in amorphous W₂N", "host": "amorphous W₂N", "guest": "F", "method": "Plane-wave PAW DFT in VASP 6.6.1, as means over periodic cells of 100 to 120 atoms that learned potentials quenched. The learned potential PET-MAD-S 1.6 mapped the guest's sites and hops. r²SCAN chose among them, and relaxed the lowest site and the highest saddle. PBEsol and RPBE are single points on those structures, scaled to their own volumes of the host, and may themselves prefer others. The searches, relaxations and vibrations used 400 eV, the k-point (¼, ¼, ¼), Gaussian smearing of 0.15 eV and, for most elements, cheaper PAW files. The final single points used 500 eV, a shifted 2×2×2 mesh and smearing of 0.1 eV, extrapolated to none, with the files N_GW_new, F_GW_new, W_sv. Atoms were moved without spin. r²SCAN's final run was repeated from starting moments for the glass alone, and for another structure if that or a rough test of its own gained over 0.01 eV. The lower counts, and the other methods have no spin. r²SCAN favours moments, so a few μB in a cell needn't mean that the real glass is magnetic. The potential's own forces on the glass alone were subtracted from it, and we added weak springs against the glass's rearrangements, which it puts too low. Sites and tops were ranked by DFT's single points, less the potential's estimate of their further relaxation, and it also chose the steps of DFT's relaxations. The highest saddle was converged on DFT's forces, has a negative curvature along its mode, and was relaxed to both sides. The energies of the other sites and tops are r²SCAN's single points at structures that the potential relaxed, and so are too high, and can lie over the converged saddle. The chain's neighbours and jumps are all the potential's, and its sample of places is spread evenly over the potential's ranking.", "lab_check": "This sort of case hasn't been checked against measurements. For H in metallic glasses, the same calculation mostly gave barriers that were too high, by 30 to 80%, and too low a D.", "known_errors": "Six cells with H, O or F were repeated in r²SCAN in four ways: on a 3×3×3 mesh, at 600 eV with more exact PAW files, relaxed on the final settings, and in a second program (our DFT code). The activation energy of diffusion moved by at most 0.08 eV or 6%, and the solution energy by at most 0.03 eV or 14% for H, and 0.11 eV or 3% for O and F. The search can err by more. A harder map, from another seed, changed neither energy in three cells with H. In six with O or F it left the solution energy alone, and changed the activation energy by −7 to +3%, or once by −13% through a fall of the glass's own. In three with Cl it moved the solution energy by −0.9 to +0.2 eV (up to 70%), and the activation energy by −8 to +39%. Relaxing four more sites in DFT gave a lower total energy in 2 of 12 cells with O or F, by 8 and 24% of the activation energy, perhaps through falls of the glass's own. No other guest had these tests. They came before a further search, with the guest in each host atom's place, which a cell names if it had it. Between the cells of one glass, the activation energy of diffusion has a standard deviation of about 15%. The solution energy's is 0.06 eV for H in alloys and 0.2 eV in nitrides and carbides (of a typical 0.4 eV), 0.2 to 0.3 eV for N, O and F (about 10%), 0.3 to 0.4 eV for B, C and Cl (35 to 50%), and 0.2, 0.45 and 0.7 eV for He, S and Ar (about 20%). Br's is 0.7 eV, as large as its typical value. A smaller difference between two hosts may be chance.", "the_host": {"cells": "3 periodic cells with no surface, chosen from four or five for a low energy and no strong Bragg peak, though so small a cell can be partly ordered or demixed. Learned potentials quenched them from the melt (PET-MAD-S 1.6 at about 300 K/ps), with springs to keep hot anions from pairing. The learned PET-MAD-S 1.6 annealed each briefly and kept whichever of 520 or more local disturbances, swaps of unlike atoms among them, lowered it, and r²SCAN relaxed it to about zero stress, in our DFT code, which also gave its density and modulus. Such a glass can still settle further, and a deposited film can be more porous, less pure or crystalline.", "atoms_in_a_cell": {"N": 36, "W": 72}, "density_g_cm3": 16.05, "rough_bulk_modulus_GPa": 280.0}, "definitions": "The guest is one added, neutral atom in a cell of fixed size. No atom is taken out, so a slow reaction with the film could end lower. Its solution energy is that of the lowest site found, over the glass and one atom's share of F₂ gas, in the same method. The activation energy of permeation is that of the highest saddle on the lowest chain of hops found that repeats without end, in whichever direction is easiest, from the same zero, and can be negative. That of diffusion is the difference of the two. Both are for a dilute guest that has found the lowest site, with no pores, surfaces or other guests, and none of the three includes vibrations. A chain restores the glass once in each period, so any easier way that leaves it changed, as by trading places with its atoms, is missed. Sites at which the potential shows that the glass has had a fall of its own aren't used. Where DFT still finds that the glass's moves at the site or the saddle lower it without the guest, that energy counts from the lower glass. The guest's own damage can hide such a fall, and none is taken out of the total energies of the chain and the other places. Vibrations are the guest's own, harmonic, with the host held, and at the saddle the two highest count. All three can be real there, since the unstable mode also moves the host. A zero-point term is to be added to its energy. D can be off by several orders of magnitude, and by most when cold. It's the chain's mean squared jump times the quantum harmonic rate from the lowest site over the highest saddle, with no tunnelling, no other sites filled and no other saddles. Its mean over the cells is geometric. A partial volume comes from the rise in pressure and the host's rough bulk modulus, and so does the estimated change at a relaxed volume, which isn't included in any value. Neighbours are at most 15% farther than the nearest atom, or 28% once each distance is divided by the sum of the two covalent radii. atoms_near gives the x, y and z from the guest, in Å, of the atoms within 3.4 Å. Charges are Bader's.", "means_over_the_cells": {"solution_energy_eV": {"r²SCAN": -3.2, "PBEsol": -2.86, "RPBE": -2.5}, "activation_energy_of_permeation_eV": {"r²SCAN": -0.15, "PBEsol": 0.08, "RPBE": 0.31}, "activation_energy_of_diffusion_eV": {"r²SCAN": 3.06, "PBEsol": 3.0, "RPBE": 2.83}, "zero-point_terms_eV": {"r²SCAN": {"solution_energy": 0.02, "activation_energy_of_permeation": 0.02, "activation_energy_of_diffusion": 0.0}}, "log10_of_D_in_m²_per_s": {"25 °C": {"r²SCAN": -58.7, "PBEsol": -57.6, "RPBE": -54.9, "spread": 3.8}, "100 °C": {"r²SCAN": -48.3, "PBEsol": -47.4, "RPBE": -45.2, "spread": 3.1}, "400 °C": {"r²SCAN": -29.9, "PBEsol": -29.4, "RPBE": -28.2, "spread": 1.7}}, "log10_of_the_ideal_gas's_pressure_in_bar_that_half_fills_the_lowest_site": {"25 °C": {"r²SCAN": -99.2, "PBEsol": -87.7, "RPBE": -75.7, "spread": 23.6}, "100 °C": {"r²SCAN": -77.6, "PBEsol": -68.4, "RPBE": -58.8, "spread": 18.8}, "400 °C": {"r²SCAN": -39.4, "PBEsol": -34.3, "RPBE": -29.0, "spread": 10.4}}}, "methods_agree_on_the_sign_of": {"solution_energy": true, "activation_energy_of_permeation": false}, "methods'_spread_as_a_%_of_the_activation_energy_of_diffusion": 7, "by_cell": {"cell 1": {"search": "On the potential, 220 starts, 100 shakes of the lower sites and 529 rough paths gave sites at 98 places over 1 Å apart, and 38 saddles. No saddles were found to join 10 of the paths that were refined, which count by their highest points. Of its 171 minima, 1 wasn't used, as the glass there had made a move that, on the potential, also lowers it without the guest. In its further search for the lowest site, 1077 starts had the guest in a host atom's place, and that atom in a hole beside it.", "solution_energy_eV": {"r²SCAN": -3.36, "PBEsol": -3.11, "RPBE": -2.73}, "activation_energy_of_permeation_eV": {"PBEsol": 0.31, "RPBE": 0.4}, "activation_energy_of_diffusion_eV": {"r²SCAN": 3.34, "PBEsol": 3.42, "RPBE": 3.13}, "r²SCAN": {"lowest_site": {"neighbours_Å": "W 2.14, W 2.19, W 2.46, W 2.70", "charge_e": -0.78, "cell's_moment_μB": {"with_the_guest": 0.0, "glass_alone": 0.0}, "wavenumbers_per_cm": "104, 302, 398", "partial_volume_Å³": 4.7, "estimated_change_at_a_relaxed_volume_eV": -0.06, "host's_largest_move_Å": "N 2.80", "without_the_guest": "the glass relaxes to another state, at +0.39 eV on the searches' settings", "atoms_near": "W -1.85 0.97 0.44; W 1.31 -0.12 -1.76; W 2.02 -1.26 0.62; N -1.39 1.50 -1.48; N -1.41 -0.06 2.26; W 0.08 -2.52 -0.98; N 2.17 0.61 1.64; N 1.86 1.91 -0.90; W 0.61 0.20 2.79; N 0.73 -1.67 2.34; N -1.63 -1.82 -1.88; N -1.26 -2.77 0.73; N -3.33 -0.28 -0.16; W 0.42 2.86 -1.74"}, "highest_saddle": {"neighbours_Å": "W 2.07, N 2.24, N 2.27, N 2.35, W 2.49", "charge_e": -0.73, "cell's_moment_μB": {"with_the_guest": 0.0, "glass_alone": 0.0}, "wavenumbers_per_cm": "178i, 337, 476", "partial_volume_Å³": 8.6, "estimated_change_at_a_relaxed_volume_eV": -0.13, "host's_largest_move_Å": "N 1.10", "without_the_guest": "the glass relaxes back", "atoms_near": "W -0.47 0.03 -2.02; N 1.23 -0.99 -1.59; N 0.88 1.23 1.69; N -1.86 1.07 -0.95; W 1.92 1.10 -1.15; W -0.76 1.99 1.88; N 1.55 -2.21 1.11; W -2.69 0.73 0.90; W 2.57 -1.62 -0.43; N -2.23 -1.35 -1.73; W -2.26 -2.22 0.12; N -0.71 -3.21 -0.46"}, "total_energies_over_the_lowest_site's_on_the_searches'_settings_eV": {"an_even_sample_of_the_places": [["1 N, 3 W", 1.11], ["3 W", 1.91], ["2 N, 4 W", 2.0], ["2 N, 2 W", 2.6], ["3 N, 4 W", 2.96], ["4 N, 3 W", 3.51], ["4 W", 3.84], ["1 N, 4 W", 4.32], ["1 N, 5 W", 4.75], ["5 W", 5.8]], "one_period_of_the_chain": [{"from": "1 N, 3 W", "site_eV": 0.89, "jump_Å": 2.0, "through": "3 N, 2 W", "converged_saddle_eV": 3.47}, {"from": "2 N, 2 W", "site_eV": 3.47, "jump_Å": 2.1, "saddle": "none on the potential"}, {"from": "1 N, 5 W", "site_eV": 2.3, "jump_Å": 1.8, "through": "1 N, 4 W", "top_eV": 2.6}, {"from": "2 N, 3 W", "site_eV": 2.16, "jump_Å": 1.0, "through": "2 N, 4 W", "top_eV": 2.36}, {"from": "2 N, 4 W", "site_eV": 2.22, "jump_Å": 0.6, "through": "3 N, 4 W", "top_eV": 2.39}, {"from": "1 N, 3 W", "site_eV": 2.0, "jump_Å": 0.5, "through": "3 W", "top_eV": 2.09}, {"from": "3 W", "site_eV": 1.81, "jump_Å": 0.9, "through": "2 W", "top_eV": 1.9}, {"from": "2 N, 3 W", "site_eV": 1.87, "jump_Å": 2.8, "through": "2 N, 1 W", "rough_path's_top_eV": 3.04}, {"from": "1 N, 4 W", "site_eV": 0.94, "jump_Å": 4.0, "through": "2 N, 2 W", "top_eV": 2.77}, {"from": "3 N, 2 W", "site_eV": 1.76, "jump_Å": 2.5, "through": "2 N, 2 W", "rough_path's_top_eV": 1.82}, {"from": "3 W", "site_eV": 1.09, "jump_Å": 0.6, "through": "3 W", "top_eV": 0.99}, {"from": "3 W", "site_eV": 0.92, "jump_Å": 0.8, "through": "4 W", "top_eV": 0.98}]}}}, "cell 2": {"search": "On the potential, 220 starts, 100 shakes of the lower sites and 500 rough paths gave sites at 104 places over 1 Å apart, and 26 saddles. No saddles were found to join 13 of the paths that were refined, which count by their highest points. In its further search for the lowest site, 1119 starts had the guest in a host atom's place, and that atom in a hole beside it.", "solution_energy_eV": {"r²SCAN": -3.18, "RPBE": -2.47}, "no_activation_energy": "DFT converged no saddle at the highest top of the lowest chain. r²SCAN's single point at the potential's structure for that top lies 3.83 eV over the lowest site, in total energy on the searches' settings.", "r²SCAN": {"lowest_site": {"neighbours_Å": "W 2.15, W 2.19, W 2.37", "charge_e": -0.77, "cell's_moment_μB": {"with_the_guest": 0.0, "glass_alone": 0.0}, "wavenumbers_per_cm": "240, 335, 407", "partial_volume_Å³": 6.4, "estimated_change_at_a_relaxed_volume_eV": -0.11, "host's_largest_move_Å": "N 1.35", "without_the_guest": "the glass relaxes to another state, at +0.40 eV on the searches' settings, and with only some of those moves to one at -0.16", "atoms_near": "W -1.52 0.61 1.39; W 0.81 1.98 -0.49; W 0.70 -1.99 1.09; N -2.40 0.48 -0.44; N 2.06 0.71 -1.33; N -0.51 2.35 1.04; N -0.86 -1.19 2.18; N 2.07 1.28 1.16; N -1.10 -2.47 0.03; N 1.83 -1.94 -0.64; W 2.98 -0.34 0.10; W -2.35 -1.55 -1.34; N -0.62 -2.01 -2.51; W -1.90 2.64 -0.49"}, "total_energies_over_the_lowest_site's_on_the_searches'_settings_eV": {"an_even_sample_of_the_places": [["2 N, 6 W", 1.06], ["4 N, 4 W", 1.75], ["3 N, 4 W", 2.64], ["4 W", 2.96], ["1 N, 3 W", 3.15], ["3 N, 5 W", 3.29], ["3 W", 3.79], ["4 W", 4.23], ["1 N, 4 W", 4.61], ["1 N, 4 W", 4.76]]}}}, "cell 3": {"search": "On the potential, 220 starts, 100 shakes of the lower sites and 602 rough paths gave sites at 110 places over 1 Å apart, and 60 saddles. No saddles were found to join 20 of the paths that were refined, which count by their highest points. In its further search for the lowest site, 1129 starts had the guest in a host atom's place, and that atom in a hole beside it.", "solution_energy_eV": {"r²SCAN": -3.06, "PBEsol": -2.72, "RPBE": -2.31}, "activation_energy_of_permeation_eV": {"PBEsol": -0.14, "RPBE": 0.23}, "activation_energy_of_diffusion_eV": {"r²SCAN": 2.78, "PBEsol": 2.58, "RPBE": 2.54}, "r²SCAN": {"lowest_site": {"neighbours_Å": "W 2.14, W 2.29, N 2.39, W 2.51, W 2.61, W 2.70", "charge_e": -0.79, "cell's_moment_μB": {"with_the_guest": 0.0, "glass_alone": 0.0}, "wavenumbers_per_cm": "178, 306, 396", "partial_volume_Å³": 6.3, "estimated_change_at_a_relaxed_volume_eV": -0.09, "host's_largest_move_Å": "N 2.37", "without_the_guest": "the glass relaxes to another state, at +0.04 eV on the searches' settings", "atoms_near": "W -1.65 -0.57 -1.24; W 2.14 -0.14 -0.79; N 1.39 -1.94 0.01; W -1.52 -0.93 1.76; N -2.46 0.43 0.48; W 1.55 -1.09 1.80; N 0.31 2.47 1.01; W -1.55 2.21 0.01; N 1.17 1.10 -2.33; N -1.81 -2.24 0.21; N -0.37 -1.78 -2.35; W 1.33 2.59 -0.75; N 0.03 -0.67 3.05; W -0.88 1.64 -2.62; W 2.36 1.70 1.74"}, "highest_saddle": {"neighbours_Å": "W 2.06, W 2.08, W 2.26, W 2.51", "charge_e": -0.83, "cell's_moment_μB": {"with_the_guest": 0.0, "glass_alone": 0.0}, "wavenumbers_per_cm": "48, 269, 551", "partial_volume_Å³": 10.8, "estimated_change_at_a_relaxed_volume_eV": -0.18, "host's_largest_move_Å": "W 0.62", "without_the_guest": "the glass relaxes back", "atoms_near": "W 1.59 -1.13 0.66; W -0.29 1.04 -1.78; W 0.06 1.58 1.61; W -1.39 -2.08 0.27; W -2.60 0.97 -0.33; W -0.41 -1.35 2.65; W 1.98 -0.90 -2.41"}, "total_energies_over_the_lowest_site's_on_the_searches'_settings_eV": {"an_even_sample_of_the_places": [["2 N, 3 W", 1.52], ["2 N, 3 W", 1.92], ["2 N, 3 W", 2.4], ["2 N, 4 W", 2.36], ["1 N, 5 W", 3.23], ["2 N, 3 W", 3.02], ["1 N, 2 W", 2.92], ["1 N, 4 W", 3.53], ["1 N, 4 W", 3.93], ["2 N, 4 W", 4.32]], "one_period_of_the_chain": [{"from": "3 W", "site_eV": 2.71, "jump_Å": 1.5, "through": "5 W", "converged_saddle_eV": 2.76}, {"from": "4 W", "site_eV": 2.86, "jump_Å": 1.0, "saddle": "none on the potential"}, {"from": "3 W", "site_eV": 2.29, "jump_Å": 0.6, "through": "5 W", "top_eV": 2.61}, {"from": "5 W", "site_eV": 2.27, "jump_Å": 0.8, "through": "5 W", "rough_path's_top_eV": 2.4}, {"from": "3 W", "site_eV": 1.76, "jump_Å": 0.0, "through": "3 W", "top_eV": 1.77}, {"from": "3 W", "site_eV": 1.79, "jump_Å": 3.4, "through": "2 N, 6 W", "rough_path's_top_eV": 2.77}, {"from": "2 N, 3 W", "site_eV": 2.61, "jump_Å": 0.8, "through": "4 W", "top_eV": 2.6}, {"from": "3 W", "site_eV": 2.47, "jump_Å": 1.9, "through": "1 N, 4 W", "top_eV": 2.68}, {"from": "2 N, 4 W", "site_eV": 1.99, "jump_Å": 3.4, "through": "1 N, 3 W", "rough_path's_top_eV": 3.17}, {"from": "2 N, 3 W", "site_eV": 1.92, "jump_Å": 1.9, "through": "1 N, 3 W", "rough_path's_top_eV": 2.58}, {"from": "2 N, 3 W", "site_eV": 1.91, "jump_Å": 0.0, "through": "2 N, 3 W", "top_eV": 2.05}, {"from": "1 N, 3 W", "site_eV": 2.04, "jump_Å": 3.0, "through": "2 W", "rough_path's_top_eV": 3.07}, {"from": "2 N, 5 W", "site_eV": 0.46, "jump_Å": 2.3, "saddle": "none on the potential"}, {"from": "3 N, 4 W", "site_eV": 2.38, "jump_Å": 0.4, "through": "1 N, 4 W", "top_eV": 2.51}, {"from": "1 N, 4 W", "site_eV": 2.46, "jump_Å": 0.0, "through": "1 N, 4 W", "top_eV": 2.94}, {"from": "4 W", "site_eV": 2.36, "jump_Å": 2.2, "through": "2 N, 5 W", "converged_saddle_eV": 2.66}, {"from": "4 W", "site_eV": 2.46, "jump_Å": 1.2, "saddle": "none on the potential"}, {"from": "3 W", "site_eV": 1.9, "jump_Å": 2.0, "through": "5 W", "top_eV": 2.92}]}}}}, "doubts": ["Some of these results are doubtful; see the notes after them."], "notes_on_the_results": {"doubts": ["In cell 1, the guest at another site set off a fall of the glass's own, of 0.47 eV in r²SCAN on the searches' settings, so this cell isn't fully settled. Counted from that lower glass, the site was less deep. That glass's own saddles weren't calculated, so the activation energies are unsure by about as much as the fall.", "In cell 1, at the lowest site one of the host's N atoms has moved 2.8 Å, to another place. The search can miss lower sites of that sort, and the way to this one wasn't calculated.", "In cell 2, some or all of the glass's moves at the lowest site lead, without the guest, to a state 0.04 eV lower in r²SCAN. That energy counts from the lower glass, and the values that rest on it are unsure by as much.", "In cell 3, the guest at another site set off a fall of the glass's own, of 0.39 eV in r²SCAN on the searches' settings, so this cell isn't fully settled. Counted from that lower glass, the site was less deep. That glass's own saddles weren't calculated, so the activation energies are unsure by about as much as the fall.", "In cell 3, at the lowest site one of the host's N atoms has moved 2.4 Å, to another place. The search can miss lower sites of that sort, and the way to this one wasn't calculated.", "The mean activation energies are over only 2 of the 3 cells."]}, "run_times": ["r²SCAN relaxation of the glass alone, in VASP, 3 runs (108 atoms): 594 to 3,598 s each on 16 vCPUs (Intel Xeon).", "a map of the guest's sites and hops on the learned potential PET-MAD-S 1.6, 3 runs (109 atoms): 3,091 to 5,386 s each on 32 vCPUs (AMD EPYC, Intel Xeon).", "r²SCAN single points, relaxations and vibrations at the guest's sites, in VASP, 8 runs (109 atoms): 646 to 2,946 s each on 32 vCPUs (AMD EPYC).", "final r²SCAN single point without spin, in VASP, 16 runs (108 to 109 atoms): 782 to 1,966 s each on 32 vCPUs (AMD EPYC, Intel Xeon).", "final r²SCAN single point with spin, in VASP, 3 runs (108 atoms): 2,377 to 2,648 s each on 32 vCPUs (AMD EPYC, Intel Xeon).", "r²SCAN single points with and without spin, in VASP, 13 runs (108 to 109 atoms): 382 to 901 s each on 16 vCPUs (AMD EPYC, Intel Xeon).", "final PBEsol single point without spin, in VASP, 16 runs (108 to 109 atoms): 405 to 1,152 s each on 32 vCPUs (AMD EPYC, Intel Xeon).", "final RPBE single point without spin, in VASP, 16 runs (108 to 109 atoms): 524 to 1,111 s each on 32 vCPUs (AMD EPYC, Intel Xeon).", "r²SCAN relaxation of the glass with its guest taken out, in VASP, 23 runs (108 atoms): 656 to 2,922 s each on 16 vCPUs (AMD EPYC, Intel Xeon).", "r²SCAN single points, saddles and vibrations along the guest's chains of hops, in VASP, 3 runs (109 atoms): 4,217 to 29,808 s each on 32 vCPUs (AMD EPYC, Intel Xeon).", "the guest in the host's atoms' places, on the learned potential PET-MAD-S 1.6, 3 runs (109 atoms): 1,422 to 2,352 s each on 32 vCPUs (AMD EPYC, Intel Xeon).", "r²SCAN single points of the guest's gas or crystal, in VASP (2 atoms): 250 s on 16 vCPUs (Intel Xeon).", "PBEsol single points of the guest's gas or crystal, in VASP (2 atoms): 228 s on 16 vCPUs (AMD EPYC).", "RPBE single points of the guest's gas or crystal, in VASP (2 atoms): 241 s on 16 vCPUs (AMD EPYC)."]}